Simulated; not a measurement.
{"formula": "TmMn6Sn6", "space_group": "P6/mmm", "property": "electric field gradients and quadrupole couplings", "method": {"name": "r²SCAN", "program": "our DFT code", "known_error": "In our tests on 74 crystals, none a known magnet or with a U, 83 quadrupole couplings lay typically 10% from the measured ones, but small ones can be far off, and in four salts with nearly degenerate d orbitals Fe's Mössbauer splittings were mostly 1.6 to 3 times too large."}, "notes": ["The gradients are for atoms at rest. Vzz is the tensor's principal value of largest size. A coupling is the size of eQVzz/h, for the isotope's tabulated quadrupole moment Q (Stone, IAEA, INDC(NDS)-0833, 2021). A site's number counts its element's sites in the structure's order.", "Spin–orbit coupling is left out, which can move the gradients at and beside Sn. In our tests it moved some heavy elements' by next to nothing, and Bi's in Bi₂Se₃ by over half.", "In our tests on five metals of lanthanides with 4f in the core, each relaxed in both codes, our DFT code's and VASP's gradients at atoms other than the lanthanide and Pt differed by up to a quarter, and small ones and their asymmetries by more.", "Any hyperfine field from the 4f moments of Tm is left out.", "The remaining notes are on the crystal's structure and ground state.", "Tm is calculated as trivalent, with its 4f electrons held in the core, so their moment and levels are left out. Its PAW file is pslibrary's, regenerated with an added f projector that was set by agreement with VASP.", "The ground state's values with spin–orbit coupling are our DFT code's without it, plus the changes that VASP finds in r²SCAN, since our DFT code can't add it with our PAW files that hold 4f electrons in the core.", "r²SCAN can give a metal moments that are too large, or that the real one lacks, and can choose the wrong order.", "r²SCAN's large moments on Mn made several metals' volumes over 5% too large in our tests."], "caution": "Some of these results are doubtful; see the notes after them.", "structure": {"cell": {"a": 5.624, "c": 9.071}, "sites": [["Tm", "1a", 0, 0, 0], ["Mn", "6i", 0.5, 0, 0.2467], ["Sn", "2c", "1/3", "2/3", 0], ["Sn", "2d", "1/3", "2/3", 0.5], ["Sn", "2e", 0, 0, 0.3372]], "relaxed_in": "r²SCAN", "starting_structure": "a calculated one from the Materials Project"}, "values": {"sites": {"Tm": {"Vzz_1e21_V_per_m2": null}, "Mn": {"Vzz_1e21_V_per_m2": -3.98, "asymmetry": 0.57, "isotope": "55Mn", "quadrupole_coupling_size_MHz": 31.8, "highest_NQR_line_MHz": 9.03}, "Sn1": {"Vzz_1e21_V_per_m2": -12.3, "asymmetry": 0.03}, "Sn2": {"Vzz_1e21_V_per_m2": -19.5, "asymmetry": 0.11}, "Sn3": {"Vzz_1e21_V_per_m2": -2.48, "asymmetry": 0.67}}}, "ground_state": {"method": "r²SCAN", "program": "our DFT code", "energy_above_hull_meV_per_atom": 0, "magnetic_order_without_4f_moments": "antiferromagnetic"}, "notes_on_the_results": {"notes": ["In 10²¹ V/m², Vzz comes out as +1.84 (asymmetry 1.00) at Tm. That isn't given as a value, since the 4f electrons are frozen as a round shell, which leaves out their own gradient.", "By Löwdin's projections, Mn's d orbitals hold 5.73 electrons, and dxy + dx²−y² − (dxz + dyz)/2 − dz² is −0.13, with z along the axis of Vzz. These counts move charge from anions to cations, so they compare only between sites with like neighbours, and to about 0.03 electron. A positive imbalance makes Vzz more positive, but uneven p orbitals, which aren't counted, often outweigh it.", "At Sn1, Sn2 and Sn3, a coarser mesh of k-points may change the gradient by up to a quarter, or by 0.04 × 10²¹ V/m² where it is small.", "The gradients are those of the magnetic state, whose order, uneven filling of the orbitals or slight distortion can give a site a gradient or an asymmetry that the structure's symmetry forbids. Where it makes a site's atoms differ, the largest is given. Vzz runs from −3.98 to −2.80 at Mn. An NQR line leaves out the hyperfine field of that order, which would split it.", "Where the asymmetry is near 1, Vzz's sign and axis say little.", "The remaining notes are on the crystal's structure and ground state.", "In its magnetic order, a distortion strains the crystal by up to 0.5% and shifts atoms by up to 0.03 Å, which is averaged out in the structure that is given."]}, "run_times": {"this_property": ["Our DFT code, r²SCAN single point with electric field gradients, 2 runs (26 atoms, spin-polarised): 82 s (120 k-points) and 3.7 min (243 k-points) on 16 vCPUs (AMD EPYC).", "Our DFT code, r²SCAN single point (26 atoms, 300 k-points, spin-polarised): 4.0 min on 16 vCPUs (AMD EPYC).", "Together these used 2.4 vCPU-hours."]}}